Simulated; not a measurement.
{"formula": "Ag2Cr2GeS6", "space_group": "C2/m", "property": "dielectric response", "method": {"name": "r²SCAN finite displacements for the vibrations and the Born charges, by forces and Berry phases, and HSE06 perturbation theory for the electronic permittivity, at 0 K, in its magnetic order", "program": "dft", "known_error": "In our tests of this method on magnetic insulators in which HSE06 gave a value, most of them with a U, the electronic permittivity was typically 5% from the measured one (12 crystals, whose mean errors reached 10%), and the static one typically 7% (15, many measured at room temperature, whose mean errors reached 21%)."}, "notes": ["Perturbation theory here doesn't take r²SCAN with spin, so the electronic permittivity is HSE06's, on the same structure.", "The indices and the reflectance, at normal incidence, hold well below the gap and above the vibrations, and the polarisability is by Clausius and Mossotti's relation. A single permittivity is a mean over directions, and the single index and the reflectance follow from the mean electronic permittivity. The principal indices are listed lowest first, and the birefringence is their spread.", "Tensors have x along a and y in the plane of a and b, and a Born tensor is that of the atom at its site's listed position, with a row for each direction of the field. An element's sites are numbered in the structure's order.", "The listed frequencies are harmonic, at Γ and transverse, with each degenerate set given once. Stability away from Γ wasn't calculated.", "The remaining notes are on the crystal's structure and ground state.", "r²SCAN can choose the wrong magnetic order, or give one to a crystal that really has none."], "caution": "Some of these results are doubtful; see the notes after them.", "values": {"static_permittivity": 9.46, "electronic_permittivity": 6.82, "ionic_permittivity": 2.65, "refractive_index": 2.61, "principal_refractive_indices": [2.421, 2.701, 2.702], "birefringence": 0.281, "reflectance_below_the_gap": 0.199, "electronic_polarisability_Å3_per_formula_unit": 35.9, "static_permittivity_tensor": [[10.8, 0, -0.57], [0, 10.8, 0], [-0.57, 0, 6.77]], "electronic_permittivity_tensor": [[7.29, 0, 0.09], [0, 7.3, 0], [0.09, 0, 5.87]], "born_charges_e": [{"site": "Ag", "mean": 0.66, "tensor": [[0.47, 0, -0.06], [0, 0.54, 0], [-0.12, 0, 0.98]]}, {"site": "Cr", "mean": 1.94, "tensor": [[2.73, 0, 0.12], [0, 2.47, 0], [0.38, 0, 0.63]]}, {"site": "Ge", "mean": 3.7, "tensor": [[4.54, 0, -0.04], [0, 4.8, 0], [-0.81, 0, 1.77]]}, {"site": "S1", "mean": -1.58, "tensor": [[-1.91, 0, 0.13], [0, -2.02, 0], [0.07, 0, -0.8]]}, {"site": "S2", "mean": -1.44, "tensor": [[-1.78, 0.05, -0.08], [0, -1.69, -0.06], [0.04, 0.05, -0.85]]}], "infrared_active_frequencies_cm-1": [46, 50, 138, 165, 197, 214, 262, 279, 287, 297, 305, 326, 348, 353, 405], "permittivity_that_each_adds": [0.16, 0.04, 0.09, 0.25, 0.39, 0.15, 0.02, 0.03, 0.06, 0.46, 0.52, 0.24, 0.16, 0.01, 0.08], "other_optical_frequencies_cm-1": [24, 38, 123, 163, 203, 237, 239, 252, 272, 289, 290, 303, 319, 379, 385], "highest_polar_longitudinal_frequency_cm-1": 413}, "structure": {"cell": {"a": 6.087, "b": 10.418, "c": 7.274, "beta": 98.67}, "sites": [["Ag", "4g", 0, 0.1601, 0], ["Cr", "4h", 0, 0.3409, 0.5], ["Ge", "2c", 0, 0, 0.5], ["S", "4i", 0.3583, 0, 0.6863], ["S", "8j", 0.1359, 0.1687, 0.3215]], "relaxed_in": "r²SCAN", "starting_structure": "a calculated one from the Alexandria database"}, "ground_state": {"method": "r²SCAN", "program": "dft", "energy_above_hull_meV_per_atom": 38, "magnetic_order": "antiferromagnetic"}, "notes_on_the_results": {"notes": ["Of the 2.65 that the ions add to the mean permittivity, 0.52 comes from the vibration at 305 cm⁻¹ (kinetic energy 60% S and 28% Cr), 0.46 from that at 297 cm⁻¹ (75% S, 14% Cr and 11% Ge) and 0.39 from that at 197 cm⁻¹ (63% Ge, 20% S and 17% Cr). The lowest vibration that adds 0.1 or more is at 46 cm⁻¹ (62% Ag, 17% S and 11% Cr), and adds 0.16. The polar vibrations' mean frequency, weighted by what each adds and taken over inverse squares, is 141 cm⁻¹.", "The lowest optical vibration's kinetic energy is 99% Ag, and the highest one's 65% S and 26% Cr.", "Where the gap without exact exchange is narrow or closed, as it is here, HSE06's electronic permittivity can be far off.", "The structure's symmetry forbids piezoelectricity.", "For comparison, the crystal was relaxed again and calculated wholly in PBEsol, with a U of 2.8 eV on Cr. Its volume there is 1.1% smaller. Its gap on the k-mesh is then 1.32 eV. That gives a mean electronic permittivity of 8.58 and a static one of 10.7, with the lowest vibration at 16 cm⁻¹. That relaxation, and any run in PBEsol with phonons or Berry phases, count in this record's times, but not in its values.", "The remaining notes are on the crystal's structure and ground state.", "Without a U, the gap in r²SCAN of a compound with moments on an open d shell can be several times too narrow."]}, "run_times": {"this_property": ["r²SCAN finite-difference Γ-point phonons with their ground state (22 atoms, 36 k-points, spin-polarised): 7.1 min on 16 vCPUs (AMD EPYC).", "r²SCAN single point with Berry-phase polarisation, 19 runs (22 atoms, 80 k-points, spin-polarised): 18 s to 2.4 min each on 16 vCPUs, summing to 15 min.", "HSE06 single point (22 atoms, 12 k-points, spin-polarised): 31 s on 16 vCPUs (AMD EPYC).", "HSE06 DFPT permittivity and Born charges with their ground state (22 atoms, 12 k-points, further k-points of its own for the field's response, spin-polarised): 27 min on 32 vCPUs (AMD EPYC).", "PBEsol+U single point (22 atoms, 30 k-points, spin-polarised): 26 s on 4 vCPUs (AMD EPYC).", "PBEsol+U single point (22 atoms, 80 k-points, spin-polarised): 18 s on 16 vCPUs (AMD EPYC).", "PBEsol+U relaxation (22 atoms, 30 k-points, spin-polarised, 8 steps): 21 s on 16 vCPUs (AMD EPYC).", "PBEsol+U single point with band energies, 3 runs (22 atoms, 80 k-points, spin-polarised): from 24 s (bands at 26 k-points) to 41 s (bands at 77 k-points) on 16 vCPUs (AMD EPYC), summing to 1.7 min.", "PBEsol+U DFPT Γ-point phonons, permittivity and Born charges with their ground state (22 atoms, 60 k-points, further k-points of its own for the field's response, spin-polarised): 4.5 min on 16 vCPUs (AMD EPYC).", "Together these used 22 vCPU-hours."]}}